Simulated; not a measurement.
{"material": "amorphous Ge₄₇S₃₂Se₂₁", "nominal_atomic_percent": {"Ge": 47.0, "S": 32.0, "Se": 21.0}, "how_its_cells_were_made": "A learned potential (a NEP) cooled 6 melts of about 100 atoms (starting temperature 1200 K) at 0.7 K/ps, under 0.3 GPa, and another, PET-MAD, annealed them. VASP, in r²SCAN+rVV10 without spin, then relaxed each glass's atoms and volume at 0 K. The melts were cooled under a load, which was chosen to bring six trial glasses near their measured densities. So fast a quench leaves more disorder than a real glass has, and the composition may really crystallise or unmix.", "cell": "Number 2 of 6. One cell's values scatter about the glass's.", "atoms_in_the_cell": {"Ge": 47, "S": 32, "Se": 21}, "structure": {"method": "A learned potential's quench, last relaxed in r²SCAN+rVV10 by our DFT code.", "cubic_cell_side_angstrom": 13.689, "positions_angstrom": {"Ge": [[9.13, 8.21, 2.93], [4.72, 1.61, 9.13], [9.09, 11.64, 3.38], [3.75, 6.31, 9.81], [2.95, 12.13, 2.56], [10.43, 5.12, 9.85], [8.75, 2.61, 8.08], [7.08, 4.7, 10.82], [8.96, 1.02, 5.01], [0.85, 1.13, 10.21], [7.26, 12.14, 9.2], [9.2, 4.77, 4.01], [12.7, 1.52, 1.73], [4.96, 8.84, 2.16], [8.21, 1.4, 2.2], [4.13, 4.04, 5.07], [10.04, 11.47, 5.7], [6.12, 3.38, 13.56], [1.73, 4.76, 0.63], [4.8, 3.99, 10.13], [13.38, 12.43, 6.96], [2.0, 6.51, 12.43], [11.97, 4.05, 6.44], [0.35, 0.93, 13.29], [1.46, 8.72, 2.84], [7.87, 12.34, 12.89], [12.12, 4.48, 12.72], [2.13, 9.77, 7.66], [2.58, 9.91, 13.35], [6.95, 7.4, 0.36], [12.56, 4.53, 2.62], [10.51, 11.21, 11.21], [13.67, 8.17, 10.25], [1.87, 2.11, 6.93], [7.04, 8.54, 9.82], [10.71, 12.31, 1.64], [3.68, 2.76, 1.94], [5.09, 7.91, 8.39], [12.17, 1.63, 7.83], [3.58, 7.45, 5.38], [8.69, 10.07, 8.7], [10.56, 7.96, 5.79], [7.08, 2.13, 6.3], [7.66, 6.93, 11.64], [11.56, 10.29, 0.32], [3.97, 12.09, 10.05], [4.18, 13.41, 13.09]], "S": [[7.91, 3.16, 12.24], [3.36, 2.17, 4.13], [13.21, 0.67, 5.93], [1.75, 11.65, 6.5], [11.62, 5.49, 4.41], [7.7, 9.92, 2.93], [1.44, 9.94, 9.73], [0.58, 8.31, 12.56], [4.36, 9.93, 7.73], [9.3, 10.29, 12.91], [2.99, 7.94, 1.16], [9.69, 3.7, 6.19], [12.41, 11.59, 12.2], [12.19, 10.82, 5.96], [8.54, 6.94, 4.77], [5.54, 0.27, 10.75], [4.09, 7.24, 11.83], [2.69, 0.55, 8.81], [11.82, 13.64, 3.07], [8.82, 9.66, 6.45], [0.52, 3.25, 12.83], [7.46, 13.22, 3.61], [9.41, 0.11, 0.46], [0.14, 2.85, 3.23], [3.38, 5.82, 3.86], [8.32, 4.84, 8.91], [5.5, 6.97, 6.39], [9.17, 7.01, 1.12], [10.81, 9.89, 9.46], [0.39, 2.87, 8.67], [6.03, 1.55, 1.17], [2.51, 12.44, 11.89]], "Se": [[2.37, 0.69, 1.19], [4.78, 11.18, 1.09], [6.47, 3.83, 4.69], [3.56, 9.58, 4.27], [1.39, 5.91, 10.05], [9.48, 13.3, 7.06], [11.11, 3.08, 10.84], [1.02, 10.89, 1.5], [4.04, 3.27, 12.29], [9.09, 13.09, 10.72], [10.1, 6.78, 11.5], [5.97, 5.28, 1.23], [12.82, 13.1, 9.19], [6.19, 10.51, 10.99], [1.6, 7.64, 6.73], [5.26, 0.77, 6.96], [13.52, 6.24, 1.4], [3.23, 4.27, 7.21], [11.78, 5.96, 8.11], [11.0, 3.35, 1.17], [11.23, 9.02, 3.53]]}}, "density": {"method": "The volume that VASP's r²SCAN+rVV10 gave after the learned potential's quench.", "known_error": "It was about 4% under the measured density in 32 chalcogenide glasses and films.", "g_per_cm3": 3.95}, "thermal_conductivity": {"method": "Calculated by the harmonic theory of Allen and Feldman, in r²SCAN+rVV10 without spin, by our plane-wave PAW DFT code. That relaxed the cell's atoms again at its volume, to 0.003 eV/Å, and found its force constants by perturbation theory, at 300 eV and Γ. They were interpolated to 4×4×4 wavevectors, with the long-ranged forces of the Born charges. A mode's diffusivity sums its couplings to the others by the heat flux, and we gave that sum's delta function a Gaussian's standard deviation of 0.5 meV, which is four spacings of the lower half of the modes. The modes have Bose–Einstein statistics, and the structure is frozen at every temperature. Anharmonicity, the long free paths of sound waves, any electrons' heat and a film's interfaces are left out.", "known_error": "It usually reads low, and it failed its check on changes. For about 35 chalcogenide glasses and films at room temperature, it gave a median of about 0.75 of the measured value, and 0.6 to 1.15 for eight in ten. Most bulk selenides read about 0.7, as did Ge₂Sb₂Te₅, the best-measured film, while one laboratory's films and two Te-rich glasses mostly read high. It followed the changes among bulk Ge–Ga–Se glasses, but among like tellurides it did worse than assuming none. Other temperatures are unchecked, and many such glasses soften or crystallise below 600 K.", "at_300_k_w_per_m_k": 0.217, "along_x_y_and_z_at_300_k_w_per_m_k": [0.174, 0.234, 0.243], "by_temperature_w_per_m_k": {"100 K": 0.184, "150 K": 0.202, "200 K": 0.21, "250 K": 0.214, "300 K": 0.217, "400 K": 0.22, "500 K": 0.221, "600 K": 0.222}}, "dielectric_response": {"method": "Perturbation theory in r²SCAN+rVV10 by our DFT code, on one shifted k-point, with the ions' part from the harmonic modes at Γ. One soft mode can dominate that part in a cell.", "known_error": "These weren't checked against measurements, and defect levels in a quenched cell's gap can inflate them. In 99 chalcogenide cells the electronic constant was a median 6% above that of a method in VASP, and the static one 9%.", "electronic_dielectric_constant": 8.69, "static_dielectric_constant": 16.2, "mean_born_charges_e": {"Ge": 2.21, "S": -2.06, "Se": -1.81}}, "run_times": ["r²SCAN+rVV10 relaxation, perturbation theory with a field and Allen–Feldman sums in our DFT code (100 atoms): 682 s on 16 vCPUs (AMD EPYC)."]}